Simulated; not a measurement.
{"formula": "FeCr2TiO6", "space_group": "P1", "property": "magnetic ground state among collinear orders", "method": {"name": "r²SCAN+U (U = 2.5 eV on Fe, 1 eV on Cr and 1.4 eV on Ti)", "program": "dft", "known_error": "On oxides and halides with a U in our tests, it told rightly whether a magnet has a net moment or is an antiferromagnet in 158 of 184, missed measured ordered moments by 0.3 μB on average, and gave an order to 10 of 11 that really have none. Its competing phases and elements may have used one too. Put on one zero, their energies agreed within 0.13 meV per atom in nine of ten, but about one magnetic run in fifty ended in another state."}, "notes": ["The moments are spins alone, and a site's is that within a sphere whose radius is about 0.4 of its atom's shortest bond.", "A label such as Cr2 counts that element's sites, in the structure's order.", "In our tests on oxides, the gap in r²SCAN with a U missed measured ones by 0.5 eV on average, and was about as often too wide as too narrow.", "With a U, an order of the d orbitals can distort a crystal far more than it really does."], "caution": "Some of these results are doubtful; see the notes after them.", "values": {"magnetic_order": "ferrimagnetic", "kind_of_order_is_decided_in_this_method": true, "net_moment_μB_per_formula_unit": 2.0, "magnetisation_T": 0.23, "site_moments_μB": {"Fe": -3.34, "Cr2": 2.39, "Cr1": 2.46, "O5": -0.04}, "list_of_orders": [{"order": "the ground state's order (spins opposed in all of the Cr2–Fe pairs at 2.83 Å, all of the Cr1–Fe pairs at 2.95 Å, all at 2.98 Å, all of the Cr2–Fe pairs at 3.37 Å, none of the Cr1–Cr2 pairs at 3.68 Å and none at 3.72 Å)", "energy_meV_per_magnetic_atom": -21}, {"order": "spins opposed in none of the Cr2–Fe pairs at 2.83 Å, none of the Cr1–Fe pairs at 2.95 Å, none at 2.98 Å, all of the Cr2–Fe pairs at 3.37 Å, half of the Cr1–Cr2 pairs at 3.68 Å and half at 3.72 Å", "energy_meV_per_magnetic_atom": -17.6}, {"order": "spins opposed in all of the Cr2–Fe pairs at 2.83 Å, none of the Cr1–Fe pairs at 2.95 Å, all at 2.98 Å, all of the Cr2–Fe pairs at 3.37 Å, half of the Cr1–Cr2 pairs at 3.68 Å and half at 3.72 Å", "energy_meV_per_magnetic_atom": -16.3}, {"order": "parallel spins", "energy_meV_per_magnetic_atom": 0}]}, "structure": {"cell": {"a": 5.038, "b": 5.055, "c": 5.404, "alpha": 62.57, "beta": 62.73, "gamma": 60.21}, "sites": [["Fe", "1a", 0, 0, 0], ["Cr", "1a", 0.2956, 0.2964, 0.1195], ["Cr", "1a", 0.7942, 0.7945, 0.6225], ["Ti", "1a", 0.4947, 0.4991, 0.5145], ["O", "1a", 0.0928, 0.4162, 0.8236], ["O", "1a", 0.2013, 0.8897, 0.3395], ["O", "1a", 0.417, 0.6742, 0.8289], ["O", "1a", 0.5688, 0.2026, 0.3475], ["O", "1a", 0.678, 0.0886, 0.829], ["O", "1a", 0.8884, 0.5675, 0.3465]], "relaxed_in": "r²SCAN+U (U = 2.5 eV on Fe, 1 eV on Cr and 1.4 eV on Ti)", "starting_structure": "a calculated one from the Alexandria database"}, "ground_state": {"method": "r²SCAN+U", "program": "dft", "energy_above_hull_meV_per_atom": 48}, "notes_on_the_results": {"notes": ["By their coarse meshes of k-points, the list's energies can be several meV off.", "The crystal's structure is within 0.1 Å of space group R3.", "The crystal's relaxation began in space group R3 with 10 atoms in the primitive cell, and didn't keep that symmetry.", "Spins are opposed in all of the Cr2–Fe pairs at 2.85 Å and in all of the Cr1–Fe pairs at 2.97 Å.", "This is the lowest state found from 33 collinear starts. The list's distances and energies, per Fe or Cr atom, are from rougher runs with fewer k-points, on the structure relaxed from parallel spins. With the two compared states relaxed and with the full k-points, this state lies 25 meV per Fe or Cr atom below parallel spins. The list leaves out further states, from −15.5 up.", "The electrons with a U may settle in several states, and this is the lowest that a search found in this cell. The orbitals with a U have less symmetry than the starting structure, and the atoms were free to follow. A run that starts from free atoms' orbitals, with high parallel spins, ends instead in a metal. That lies 66 meV per atom above the lowest state that a search of the orbitals finds, with both on a starting guess that a learned potential had relaxed and DFT hadn't."]}}